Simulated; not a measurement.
{"formula": "LaZr2Co9", "space_group": "R-3m", "property": "Bader charges", "method": {"name": "r²SCAN, with Bader's analysis of the density", "program": "our DFT code", "known_error": "In our tests on over 100 crystals, our DFT code's and VASP's mean charges of an element differed by 0.01 e in the median, and by about 0.3 e at most, in perchlorates, where our DFT code's match a calculation with all the electrons."}, "notes": ["Sites are numbered by element in the order of the structure's list, and are given only where an element's atoms differ by 0.05 e or more.", "A Bader charge is not an oxidation state: in a salt it's usually smaller, and in an alloy it also counts how the atoms share the space.", "Our own script averages the atoms' charges, and gives any maximum of the density on a bond between two like atoms of a non-metal or metalloid to those atoms.", "Electrons between the atoms, as in an electride, count as an atom's unless the density has a maximum there.", "The remaining notes are on the crystal's structure and ground state.", "r²SCAN puts the magnetic metals Cr, Fe and Co too low in energy beside many of their compounds, so one that has been made can seem unstable, most of all where that element is among its competing phases.", "r²SCAN can give a metal moments that are too large, or that the real one lacks, and can choose the wrong order."], "structure": {"cell": {"a": 4.996, "c": 23.624}, "sites": [["La", "3a", 0, 0, 0], ["Zr", "6c", 0, 0, 0.142], ["Co", "3b", 0, 0, 0.5], ["Co", "6c", 0, 0, 0.3284], ["Co", "18h", 0.1666, 0.8334, 0.2475]], "relaxed_in": "r²SCAN", "starting_structure": "a calculated one from the Alexandria database"}, "values": {"mean_charges_e": {"La": 1.31, "Zr": 1.46, "Co": -0.47}, "charges_of_unlike_sites_e": {"Co1": -0.56, "Co2": -0.25, "Co3": -0.53}, "mean_basin_volumes_Å3": {"La": 18.9, "Zr": 14.0, "Co": 13.7}}, "ground_state": {"method": "r²SCAN", "program": "our DFT code", "energy_above_hull_meV_per_atom": 88, "magnetic_order": "ferromagnetic"}, "run_times": {"this_property": ["Our DFT code, r²SCAN single point with Bader charges (12 atoms, 500 k-points, spin-polarised): 47 s on 16 vCPUs (AMD EPYC)."]}}